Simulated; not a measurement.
{"formula": "V5Si3", "space_group": "P6_3/mcm", "property": "electron–phonon coupling and superconductivity", "method": {"name": "An attempt at harmonic phonons and their coupling to the electrons by linear response in r²SCAN, without spin–orbit coupling", "program": "dft", "known_error": "In our tests, several metals that have been made had an imaginary phonon in PBEsol, and of the 48 that didn't, three had one in r²SCAN."}, "notes": ["The run wasn't on the structure given, but on the one to which it relaxes again in r²SCAN without moments.", "The remaining notes are on the crystal's structure and ground state.", "A real form can lie above another if it is made at high pressure or temperature. DFT can also misrank two forms, as r²SCAN puts rutile above anatase, and hcp Co above bcc.", "r²SCAN can give a metal moments that are too large, or that the real one lacks, and can choose the wrong order."], "caution": "The crystal's structure or ground state is in some doubt; see the notes after the results.", "structure": {"cell": {"a": 7.106, "c": 4.802}, "sites": [["V", "4d", "1/3", "2/3", 0], ["V", "6g", 0.2463, 0, 0.25], ["Si", "6g", 0.6047, 0, 0.25]], "relaxed_in": "r²SCAN", "starting_structure": "a calculated one from the Materials Project"}, "values": {"electron_phonon_coupling_lambda": null, "superconducting_temperature_K": null}, "ground_state": {"method": "r²SCAN", "program": "dft", "energy_above_hull_meV_per_atom": 45, "magnetic_order": "ferrimagnetic", "kind_of_order_is_decided_in_this_method": false}, "notes_on_the_results": {"notes": ["No value is given. The ground state has moments, which a run in PBEsol didn't keep, and this calculation is of the crystal without them.", "In r²SCAN it has an imaginary harmonic phonon, of 11.2i meV at Γ. The crystal may distort, or be held by its atoms' own motion, or the functional may be wrong. In that phonon, V has 85% of the atoms' mean square displacement and Si 15%. That displacement is 99% in the plane of a and b. Of the mean square motion between V and its nearest neighbours (Si and V), 12% is along the bonds and the rest across them. The run stops at the first phonon past about 2.5i meV, so any that it hadn't reached may be more strongly imaginary.", "The remaining notes are on the crystal's structure and ground state.", "The crystal lies 45 meV per atom above another structure of this formula, a measured one (COD 1539602) in space group I4/mcm.", "The magnetic order is undecided, since the lowest states are too close to rank with confidence."]}, "run_times": {"this_property": ["r²SCAN single point, 2 runs (16 atoms): 8 s (80 k-points) and 19 s (539 k-points) on 4 vCPUs (AMD EPYC).", "r²SCAN relaxation (16 atoms, 216 k-points, 6 steps): 11 s on 16 vCPUs (AMD EPYC).", "r²SCAN DFPT electron–phonon coupling with its ground state, Boltzmann resistivity and Eliashberg equations, stopped early after an imaginary phonon (16 atoms, 96 k-points, 12-point q-mesh): 5.5 min on 60 vCPUs (Intel Xeon).", "Together these used 5.6 vCPU-hours."]}}